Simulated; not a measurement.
{"formula": "Sc3AuN", "space_group": "R-3c", "property": "orbital make-up of the electronic states", "method": {"name": "r²SCAN, with Löwdin's projections of the states", "program": "our DFT code", "known_error": "In our tests on 61 crystals, our DFT code and VASP agreed within 0.05 eV on a centre and 1 point on a share nine times in ten, but another choice of orbitals often changes a share by 10 to 60% of itself, and typically moves a centre by 0.1 eV, or by 0.3 for an early metal's d and 0.7 for a metal's p."}, "notes": ["Our DFT code projects the states on free atoms' orbitals, made orthogonal by Löwdin's method, and our own script averages over energy, so counts and shares are approximate.", "A shell's centre is the mean energy of the middle 80% of its filled states, over all its element's atoms, and its marks are the means around their 10% and 90% points. Its count includes its share of the bonds, so a formally empty shell has one too.", "What a shell has below the lowest energy that is counted, as in the 2s bands of N, O and F, is left out, so its count can be short.", "Energies are from the Fermi level, and states are counted down to −12 eV. A shell may have gaps between its marks, so its centre is a mean and needn't be a level. Weight in a distant band can pull a mark far out, and the centre too.", "Densities of states are of both spins, and are converged to about 5%, except beside narrow peaks and in dips. Those at the Fermi level are averaged over about 0.1 eV, so beside a steep edge they take in its tail.", "The rest of the states lies in shells that aren't named, such as most elements' outer s, or in no orbital, as between the atoms. Most metals' empty p shells aren't projected on, so their neighbours' counts and shares take in part of that weight.", "The d shell of Sc is wide enough to take in part of the neighbours' states, so its weight in the filled states and at the Fermi level can be too high.", "These states are calculated without spin–orbit coupling, which would split Au 5d."], "values": {"filled_shells": {"Sc 3d": {"electrons_per_atom": 1.8, "centre_eV": -2.05, "lower_mark_eV": -5.1, "upper_mark_eV": -0.1}, "Au 5d": {"electrons_per_atom": 9.5, "centre_eV": -4.87, "lower_mark_eV": -5.2, "upper_mark_eV": -4.4}, "N 2p": {"electrons_per_atom": 4.3, "centre_eV": -3.98, "lower_mark_eV": -5.3, "upper_mark_eV": -3.1}}, "states_at_the_fermi_level_per_eV_per_atom": 0.75, "mean_states_per_eV_per_atom_in_ranges_from_the_fermi_level": {"−1.5 to 0 eV": 0.6, "−0.3 to 0 eV": 1.09, "0 to 0.3 eV": 0.46, "0 to 1.5 eV": 0.53}, "shares_at_the_fermi_level_percent": {"Sc 3d": 79, "Au 5d": 2, "N 2p": 1, "the rest": 18}, "states_at_the_fermi_level_per_eV_per_atom_of_its_element": {"Sc 3d": 0.99, "Au 5d": 0.075, "N 2p": 0.041}}, "structure": {"cell": {"a": 6.207, "c": 15.136}, "sites": [["Sc", "18e", 0.4432, 0, 0.25], ["Au", "6a", 0, 0, 0.25], ["N", "6b", 0, 0, 0]], "relaxed_in": "r²SCAN", "starting_structure": "a calculated one from the Alexandria database"}, "ground_state": {"method": "r²SCAN", "program": "our DFT code", "energy_above_hull_meV_per_atom": 0, "magnetic_order": "none"}, "notes_on_the_results": {"notes": ["Within 1.5 eV of the Fermi level the density of states, per eV and atom and averaged over about 0.1 eV, is highest (1.19) at −0.20 eV. It stays above half of that from −0.42 to +0.08 eV. Within 1.5 eV of the Fermi level it is lowest (0.17) at +0.50 eV."]}, "run_times": {"this_property": ["Our DFT code, r²SCAN single point with density of states (10 atoms, 7×7×7 k-mesh, 13×13×13 k-mesh for the density of states): 31 s on 16 vCPUs (Intel Xeon)."]}}